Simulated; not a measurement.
{"formula": "Rb2LiGeBr5", "space_group": "Cmc2_1", "property": "spin–orbit splittings at the band edges", "method": {"name": "r²SCAN with spin–orbit coupling", "program": "dft", "known_error": "In our tests on 11 semiconductors with no atom heavier than tellurium, r²SCAN's split-off energies were typically 5% under the measured ones (in Carrier and Wei, arXiv:cond-mat/0403409), while its gaps are usually too narrow, and its spin splittings have had only one test against measurement (Sakano et al., arXiv:1205.3005)."}, "notes": ["The bands, and so the gap, were made self-consistent with spin–orbit coupling, with no atom moved.", "Coordinates of k are in the reciprocal axes of the conventional cell.", "The remaining notes are on the crystal's structure and ground state.", "The gap of a halide in r²SCAN+rVV10 is typically 25 to 35% too narrow, by our tests."], "values": {"r²SCAN_gap_without_the_coupling_eV": 2.72, "r²SCAN_gap_with_the_coupling_eV": 2.69, "valence_top_at": "near k = (0.29, 0.96, 0)", "conduction_bottom_at": "zone-boundary point k = (0, 1, 0)", "valence_spin_splitting_meV": 4, "conduction_spin_splitting_meV": 0, "conduction_spin_splitting_coefficient_α_eV_Å": "under 0.05"}, "structure": {"cell": {"a": 4.297, "b": 19.478, "c": 13.543}, "sites": [["Rb", "4a", 0, 0.1026, 0], ["Rb", "4a", 0, 0.1283, 0.3843], ["Li", "4a", 0, 0.4362, 0.2302], ["Ge", "4a", 0, 0.2133, 0.6672], ["Br", "4a", 0, 0.0588, 0.634], ["Br", "4a", 0, 0.2775, 0.0301], ["Br", "4a", 0, 0.3071, 0.3076], ["Br", "4a", 0, 0.3461, 0.6878], ["Br", "4a", 0, 0.4994, 0.3853]], "relaxed_in": "r²SCAN+rVV10", "starting_structure": "a calculated one from the Alexandria database"}, "ground_state": {"method": "r²SCAN+rVV10", "program": "dft", "energy_above_hull_meV_per_atom": 26, "magnetic_order": "none"}, "notes_on_the_results": {"notes": ["Without the coupling, neither edge is a threefold level that lies clear of the other bands, so no split-off energy is given.", "Spins at the valence edge: the band's two branches lie 3.8 meV apart. The edge is a valley away from the k-points at which time reversal makes them meet, so it has no linear coefficient.", "Spins at the conduction edge: the band's two branches lie within 1 meV of each other. Near the zone-boundary point k = (0, 1, 0) they have no splitting that is linear in k, or one with a coefficient under 0.05 eV Å. The fit gives about 0.024, which is too small to be resolved here."]}, "run_times": {"this_property": ["r²SCAN single point, 2 runs (18 atoms): 24 s (20 k-points) and 73 s (80 k-points) on 4 vCPUs (Intel Xeon).", "r²SCAN single point with band energies, 2 runs (18 atoms, 20 k-points): 21 s (bands at 55 k-points) and 24 s (bands at 19 k-points) on 16 vCPUs (Intel Xeon).", "r²SCAN single point with band energies (18 atoms, 20 k-points, bands at 14 k-points): 48 s on 4 vCPUs (Intel Xeon).", "r²SCAN+SOC single point with band energies (18 atoms, 20 k-points, with a search for the band edges over many further k-points): 71 s on 16 vCPUs (AMD EPYC).", "Together these used 41 vCPU-minutes."]}}